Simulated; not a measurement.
{"formula": "Na3H2Cl", "space_group": "P-3m1", "property": "electric field gradients and quadrupole couplings", "method": {"name": "r²SCAN", "program": "dft", "known_error": "In our tests on 74 crystals, 83 quadrupole couplings of various elements lay typically 10% from the measured ones, and within 25% four times in five, though small ones can be far off."}, "notes": ["The gradients are for atoms at rest. Vzz is the tensor's principal value of largest size. A coupling is the size of eQVzz/h, for the isotope's tabulated quadrupole moment Q (Stone, IAEA, INDC(NDS)-0833, 2021). A site's number counts its element's sites in the structure's order.", "Our tests had no ²H.", "The remaining notes are on the crystal's structure and ground state.", "The gap in r²SCAN is typically 20 to 30% too narrow, by our tests."], "structure": {"cell": {"a": 3.637, "c": 8.894}, "sites": [["Na", "1a", 0, 0, 0], ["Na", "2d", "1/3", "2/3", 0.3056], ["H", "2d", "1/3", "2/3", 0.8477], ["Cl", "1b", 0, 0, 0.5]], "relaxed_in": "r²SCAN", "starting_structure": "a calculated one from the Open Quantum Materials Database"}, "values": {"sites": {"Na1": {"Vzz_1e21_V_per_m2": 0.32, "asymmetry": 0.0, "isotope": "23Na", "quadrupole_coupling_size_MHz": 0.805, "highest_NQR_line_MHz": 0.402}, "Na2": {"Vzz_1e21_V_per_m2": -0.136, "asymmetry": 0.0, "isotope": "23Na", "quadrupole_coupling_size_MHz": 0.342, "highest_NQR_line_MHz": 0.171}, "H": {"Vzz_1e21_V_per_m2": -0.023, "asymmetry": 0.0, "isotope": "2H", "quadrupole_coupling_size_MHz": 0.0016, "highest_NQR_line_MHz": 0.0012}, "Cl": {"Vzz_1e21_V_per_m2": 3.66, "asymmetry": 0.0, "Vzz_axis": "along c", "isotope": "35Cl", "quadrupole_coupling_size_MHz": 7.24, "highest_NQR_line_MHz": 3.62}}}, "ground_state": {"method": "r²SCAN", "program": "dft", "energy_above_hull_meV_per_atom": 38, "magnetic_order": "none"}, "notes_on_the_results": {"notes": ["By Löwdin's projections, Cl's p orbital along the axis of Vzz holds 1.91 electrons, and the two across it 1.94 each on average. These counts move charge from anions to cations, so they compare only between sites with like neighbours, and to about 0.03 electron. In our tests an imbalance of under 0.2 electron followed the gradient poorly."]}, "run_times": {"this_property": ["r²SCAN single point with electric field gradients (6 atoms, 450 k-points): 8 s on 4 vCPUs (Intel Xeon).", "r²SCAN single point (6 atoms, 450 k-points): 8 s on 4 vCPUs (Intel Xeon).", "Together these used 64 vCPU-seconds."]}}